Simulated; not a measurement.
{"formula": "Cs2WSe4", "space_group": "Pnma", "property": "electronic permittivity and Born charges", "method": {"name": "HSE06 perturbation theory, with the ions held, on the structure from r²SCAN+rVV10", "program": "dft", "known_error": "In our tests of HSE06 on 19 crystals without moments, the electronic permittivity was typically 2% from the measured one, and at worst 35% too low."}, "notes": ["Those differ slightly, which adds to the error of any difference between the runs, and can by itself fail a check.", "The indices and the reflectance, at normal incidence, hold well below the gap and above the vibrations, and the polarisability is by Clausius and Mossotti's relation. A single permittivity is a mean over directions, and the single index and the reflectance follow from the mean electronic permittivity. The principal indices are listed lowest first, and the birefringence is their spread.", "Tensors have x along a and y in the plane of a and b, and a Born tensor is that of the atom at its site's listed position, with a row for each direction of the field. An element's sites are numbered in the structure's order.", "The structure's stability wasn't tested in HSE06.", "The values leave out spin–orbit coupling.", "The remaining notes are on the crystal's structure and ground state.", "The gap in r²SCAN+rVV10 is typically 20 to 30% too narrow, by our tests."], "caution": "Some of these results are doubtful; see the notes after them.", "values": {"electronic_permittivity": 4.31, "refractive_index": 2.08, "principal_refractive_indices": [2.049, 2.075, 2.103], "birefringence": 0.054, "reflectance_below_the_gap": 0.122, "electronic_polarisability_Å3_per_formula_unit": 31.6, "electronic_permittivity_tensor": [[4.2, 0, 0], [0, 4.42, 0], [0, 0, 4.3]], "born_charges_e": [{"site": "Cs1", "mean": 1.42, "tensor": [[1.29, 0, 0.1], [0, 1.54, 0], [0.15, 0, 1.45]]}, {"site": "Cs2", "mean": 1.33, "tensor": [[1.47, 0, 0], [0, 1.23, 0], [0.01, 0, 1.28]]}, {"site": "W", "mean": 2.37, "tensor": [[2.39, 0, 0.1], [0, 2.52, 0], [0.06, 0, 2.21]]}, {"site": "Se1", "mean": -1.29, "tensor": [[-0.52, 0, -0.49], [0, -0.5, 0], [-0.37, 0, -2.84]]}, {"site": "Se2", "mean": -1.28, "tensor": [[-2.87, 0, -0.27], [0, -0.43, 0], [-0.38, 0, -0.54]]}, {"site": "Se3", "mean": -1.28, "tensor": [[-0.88, 0.77, 0.44], [0.84, -2.18, -0.85], [0.35, -0.79, -0.78]]}]}, "structure": {"cell": {"a": 10.355, "b": 7.457, "c": 13.093}, "sites": [["Cs", "4c", 0.041, 0.25, 0.1624], ["Cs", "4c", 0.3403, 0.25, 0.8954], ["W", "4c", 0.249, 0.25, 0.5789], ["Se", "4c", 0.2087, 0.25, 0.405], ["Se", "4c", 0.4701, 0.25, 0.6114], ["Se", "8d", 0.1555, 0.5014, 0.6509]], "relaxed_in": "r²SCAN+rVV10", "starting_structure": "a calculated one from the Open Quantum Materials Database"}, "ground_state": {"method": "r²SCAN+rVV10", "program": "dft", "energy_above_hull_meV_per_atom": 0, "magnetic_order": "none"}, "notes_on_the_results": {"notes": ["The field's k-mesh was a little too coarse. So HSE06's response is corrected by two thirds of the change that r²SCAN shows from that mesh to a converged one, since HSE06's electronic permittivity changed by about that share in our tests. Uncorrected, the mean electronic permittivity is 4.27."]}, "run_times": {"this_property": ["HSE06 single point (28 atoms, 8 k-points): 98 s on 16 vCPUs (Intel Xeon).", "HSE06 DFPT permittivity and Born charges with their ground state (28 atoms, 8 k-points): 8.9 h on 32 vCPUs (Intel Xeon).", "r²SCAN DFPT permittivity and Born charges with their ground state (28 atoms, 8 k-points): 4.5 min on 16 vCPUs (AMD EPYC).", "r²SCAN DFPT permittivity and Born charges with their ground state (28 atoms, 16 k-points, further k-points of its own for the field's response): 3.7 min on 16 vCPUs (Intel Xeon).", "Together these used 288 vCPU-hours."]}}